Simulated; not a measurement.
{"formula": "Pd5BiSe", "space_group": "P4/mmm", "property": "orbital make-up of the electronic states", "method": {"name": "r²SCAN, with Löwdin's projections of the states", "program": "our DFT code", "known_error": "In our tests on 61 crystals, our DFT code and VASP agreed within 0.05 eV on a centre and 1 point on a share nine times in ten, but another choice of orbitals often changes a share by 10 to 60% of itself, and typically moves a centre by 0.1 eV, or by 0.3 for an early metal's d and 0.7 for a metal's p."}, "notes": ["Our DFT code projects the states on free atoms' orbitals, made orthogonal by Löwdin's method, and our own script averages over energy, so counts and shares are approximate.", "A shell's centre is the mean energy of the middle 80% of its filled states, over all its element's atoms, and its marks are the means around their 10% and 90% points. Its count includes its share of the bonds, so a formally empty shell has one too.", "Energies are from the Fermi level, and states are counted down to −12 eV, or −17 for Bi 6s, Bi 6p and Se 4p. A shell may have gaps between its marks, so its centre is a mean and needn't be a level. Weight in a distant band can pull a mark far out, and the centre too.", "Densities of states are of both spins, and are converged to about 5%, except beside narrow peaks and in dips. Those at the Fermi level are averaged over about 0.1 eV, so beside a steep edge they take in its tail.", "The rest of the states lies in shells that aren't named, such as most elements' outer s, or in no orbital, as between the atoms. Most metals' empty p shells aren't projected on, so their neighbours' counts and shares take in part of that weight.", "These states are calculated without spin–orbit coupling, which would split Bi 6p and Se 4p."], "structure": {"cell": {"a": 4.168, "c": 7.034}, "sites": [["Pd", "1a", 0, 0, 0], ["Pd", "4i", 0, 0.5, 0.2883], ["Bi", "1c", 0.5, 0.5, 0], ["Se", "1b", 0, 0, 0.5]], "relaxed_in": "r²SCAN", "starting_structure": "a calculated one from the Alexandria database"}, "values": {"filled_shells": {"Pd 4d": {"electrons_per_atom": 9.3, "centre_eV": -2.8, "lower_mark_eV": -4.8, "upper_mark_eV": -1.3}, "Bi 6s": {"electrons_per_atom": 1.8, "centre_eV": -11.16, "lower_mark_eV": -12.3, "upper_mark_eV": -2.3}, "Bi 6p": {"electrons_per_atom": 3.0, "centre_eV": -4.27, "lower_mark_eV": -5.9, "upper_mark_eV": -0.8}, "Se 4p": {"electrons_per_atom": 4.2, "centre_eV": -5.61, "lower_mark_eV": -6.8, "upper_mark_eV": -1.3}}, "states_at_the_fermi_level_per_eV_per_atom": 0.58, "mean_states_per_eV_per_atom_in_ranges_from_the_fermi_level": {"−1.5 to 0 eV": 0.75, "−0.3 to 0 eV": 0.82, "0 to 0.3 eV": 0.52, "0 to 1.5 eV": 0.42}, "shares_at_the_fermi_level_percent": {"Pd 4d": 57, "Bi 6p": 15, "Se 4p": 13, "Bi 6s": 2, "the rest": 12}, "states_at_the_fermi_level_per_eV_per_atom_of_its_element": {"Pd 4d": 0.47, "Bi 6s": 0.075, "Bi 6p": 0.62, "Se 4p": 0.53}}, "ground_state": {"method": "r²SCAN", "program": "our DFT code", "energy_above_hull_meV_per_atom": 47, "magnetic_order": "none"}, "notes_on_the_results": {"notes": ["Within 1.5 eV of the Fermi level the density of states, per eV and atom and averaged over about 0.1 eV, is highest (1.50) at −1.25 eV. Within 1.5 eV of the Fermi level it is lowest (0.15) at +1.45 eV."]}, "run_times": {"this_property": ["Our DFT code, r²SCAN single point with density of states (7 atoms, 405 k-points, 2,560-point k-mesh for the density of states): 67 s on 4 vCPUs (Intel Xeon)."]}}